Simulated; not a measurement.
{"formula": "ScNi2RuC", "space_group": "P4/mmm", "property": "Bader charges", "method": {"name": "r²SCAN, with Bader's analysis of the density", "program": "our DFT code", "known_error": "In our tests on over 100 crystals, our DFT code's and VASP's mean charges of an element differed by 0.01 e in the median, and by about 0.3 e at most, in perchlorates, where our DFT code's match a calculation with all the electrons."}, "notes": ["A Bader charge is not an oxidation state: in a salt it's usually smaller, and in an alloy it also counts how the atoms share the space.", "Our own script averages the atoms' charges, and gives any maximum of the density on a bond between two like atoms of a non-metal or metalloid to those atoms.", "Electrons between the atoms, as in an electride, count as an atom's unless the density has a maximum there."], "structure": {"cell": {"a": 3.863, "c": 4.016}, "sites": [["Sc", "1a", 0, 0, 0], ["Ni", "2e", 0, 0.5, 0.5], ["Ru", "1c", 0.5, 0.5, 0], ["C", "1d", 0.5, 0.5, 0.5]], "relaxed_in": "r²SCAN", "starting_structure": "a calculated one from the Alexandria database"}, "values": {"mean_charges_e": {"Sc": 1.6, "Ni": -0.08, "Ru": -0.36, "C": -1.1}, "mean_basin_volumes_Å3": {"Sc": 9.9, "Ni": 12.5, "Ru": 16.9, "C": 8.2}}, "ground_state": {"method": "r²SCAN", "program": "our DFT code", "energy_above_hull_meV_per_atom": 26, "magnetic_order": "none"}, "run_times": {"this_property": ["Our DFT code, r²SCAN single point with Bader charges (5 atoms, 1,452 k-points): 19 s on 4 vCPUs (AMD EPYC)."]}}